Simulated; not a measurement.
{"formula": "Rb3La3USe8", "space_group": "R-3m", "property": "altermagnetism and spin splitting", "method": {"name": "r²SCAN+rVV10", "program": "dft", "known_error": "Its classing of a given order agreed with a second analysis for all 137 antiferromagnets in our tests, so it is as sure as the calculated order and structure."}, "notes": ["These values belong to the calculated collinear order, which may well not be the real one, and another order would have others.", "The values leave out spin–orbit coupling.", "The remaining notes are on the crystal's structure and ground state.", "A partly filled 5f shell has several states in r²SCAN, and a calculation can end in one that is up to 0.1 eV per atom above the lowest, with another gap and another ranking of the magnetic orders.", "The moments on uranium are the spins alone, without the orbital moment, which opposes the spin and is usually as large or larger. The real moments on uranium, and their order, may be quite different, or they may vanish.", "r²SCAN puts the filled 5f levels of uranium too high and the empty ones too low, so the real gap may be much wider than r²SCAN's.", "With spin–orbit coupling a gap in r²SCAN+rVV10 is usually too narrow, so it needn't be nearer the real one than the gap without.", "r²SCAN+rVV10 can choose the wrong magnetic order, or give one to a crystal that really has none."], "caution": "The crystal's structure or ground state is in some doubt; see the notes after the results.", "values": {"is_altermagnet": false, "largest_spin_moment_within_a_sphere_μB": 2.01}, "structure": {"cell": {"a": 8.761, "c": 23.877}, "sites": [["Rb", "9d", 0.5, 0, 0.5], ["La", "9e", 0.5, 0, 0], ["U", "3a", 0, 0, 0], ["Se", "6c", 0, 0, 0.2652], ["Se", "18h", 0.1588, 0.8412, 0.0651]], "relaxed_in": "r²SCAN+rVV10", "starting_structure": "a calculated one from the Alexandria database"}, "ground_state": {"method": "r²SCAN+rVV10", "program": "dft", "energy_above_hull_meV_per_atom": 23, "magnetic_order": "antiferromagnetic", "kind_of_order_is_decided_in_this_method": false}, "notes_on_the_results": {"notes": ["In the calculated order, spins are opposed in 2/3 of the U–U pairs at 8.76 Å and in 1/3 at 9.43 Å. The real crystal's pattern can be another.", "It isn't an altermagnet, since a translation takes one spin's atoms to the other's, which makes the two spins' bands the same at every k-point. None of the orders that were searched is one.", "The remaining notes are on the crystal's structure and ground state.", "The ground state's band edges weren't searched for again with spin–orbit coupling, so its gap with that may be too wide."]}}